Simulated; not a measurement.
{"formula": "HfZrO4", "space_group": "Cmmm", "property": "a dopant's or impurity's charge states, levels and formation energy", "of": {"defect": "interstitial Co"}, "series": ["Guests between the atoms in HfZrO4 (Cmmm)", "Co between the atoms in different crystals"], "results": {"r²SCAN": {"method": {"name": "r²SCAN supercell at one k-point, searched from several starting structures in PBEsol, corrected for its size, and set against HSE06's band edges, with the energies of the states that are stable or nearly so from a larger supercell of 144 atoms", "program": "VASP 6.6.1 for the supercells and the alignment of the band edges, and our DFT code for the host's permittivities, gap in HSE06 and competing phases, with our own scripts for the search, the relaxations and the size correction", "known_error": "As it's run here, against 10 measured levels of interstitials (all in Si or Ge), this method was 0.08 eV off on average, or 7% of the gap (18% at worst), where guessing mid-gap is 27% off. Any that it didn't find in the gap (2) count as at its edge. That passed our mark. The tests of the method as it's run here weren't blind: the calculation, and our rules for which values count, were refined after results on those cases had been seen, though nothing was fitted to them. Formation energies were checked only for 8 interstitial 3d metals in Si, and were 0.43 eV (16%) from measured ones on average, and mostly too low.", "formation_energies": "They are VASP's, all lowered by 0.11 eV, which is our DFT code's difference from it on single points at a charge of +2, each with its own elements. That is because VASP's PAW files here are lighter. At a charge of +4 the shifted energy still lies about 0.20 eV above our DFT code's."}, "values": {"host_band_gap_in_HSE06_eV": 5.3, "stable_charges": [4, 3, 2, 1, -1], "further_charges_may_be_stable": true, "transition_levels": [{"charges": "+4/+3", "above_valence_band_eV": 0.56, "below_conduction_band_eV": 4.73}, {"charges": "+3/+2", "above_valence_band_eV": 1.99, "below_conduction_band_eV": 3.31}, {"charges": "+2/+1", "above_valence_band_eV": 2.86, "below_conduction_band_eV": 2.44}, {"charges": "+1/-1", "above_valence_band_eV": 4.45, "below_conduction_band_eV": 0.84}], "formation_energy_with_fermi_level_at_valence_band_top_eV": {"+4": -6.55, "+3": -5.99, "+2": -4.0, "+1": -1.14, "0": 3.41, "-1": 7.76}, "formation_energy_with_fermi_level_in_mid_gap_eV": 1.3, "growth_for_these_energies": {"favours_the_defect": "most", "chemical_potentials_from_elements_at_0_K_eV": {"Co": 0.0}, "in_equilibrium_with": ["elemental Co"]}, "unpaired_electrons": {"+4": 1, "+3": 0, "+2": null, "+1": 2, "-1": 0}, "capture_of_a_carrier": {"charge_before": 1, "captures": "hole", "zero_phonon_line_eV": 2.86, "relaxation_energy_eV": 1.01, "mean_phonon_energy_meV": 60, "huang_rhys_factor": 16.7, "classical_barrier_to_nonradiative_capture_eV": 0.85, "emission_peak_if_radiative_eV": 1.85, "emission_width_at_300_K_eV": 0.64}}, "bader_charges": {"method": "Bader's partition of r²SCAN's density in our DFT code, on VASP's structures and spins, in units of e. They are usually much smaller than formal charges.", "by_the_cell's_charge": {"+4": {"guest": 1.61, "nearest_neighbours": [{"element": "O", "count": 6, "mean_charge": -1.23, "in_the_perfect_crystal": -1.36}]}, "+3": {"guest": 1.4, "nearest_neighbours": [{"element": "O", "count": 6, "mean_charge": -1.29, "in_the_perfect_crystal": -1.36}]}, "+2": {"guest": 1.27, "nearest_neighbours": [{"element": "O", "count": 6, "mean_charge": -1.36, "in_the_perfect_crystal": -1.36}]}, "+1": {"guest": 0.84, "nearest_neighbours": [{"element": "O", "count": 6, "mean_charge": -1.37, "in_the_perfect_crystal": -1.36}]}, "−1": {"guest": 0.07, "nearest_neighbours": [{"element": "O", "count": 4, "mean_charge": -1.34, "in_the_perfect_crystal": -1.37}]}}}, "second_code": {"method": "Our DFT code repeated the stable states in r²SCAN as single points on VASP's structures and spins, with its own PAW files and its own energies of the elements. It then searched each for a lower electronic state, with the spin free and the atoms held. The structures, the band edges, any change in a larger supercell and any hydrogen-like estimate are taken from the first calculation, so those aren't checked.", "levels_above_valence_band": {"(+4/+3)": {"VASP_eV": 0.56, "dft_eV": 0.69, "difference_as_percent_of_the_gap": 2.5}, "(+3/+2)": {"VASP_eV": 1.99, "dft_eV": 2.05, "difference_as_percent_of_the_gap": 1.2}, "(+2/+1)": {"VASP_eV": 2.86, "dft_eV": 2.9, "difference_as_percent_of_the_gap": 0.7}, "(+1/−1)": {"VASP_eV": 4.45, "dft_eV": 4.52, "difference_as_percent_of_the_gap": 1.2}}, "formation_energy_from_the_elements_in_mid_gap": {"VASP_eV": 1.41, "dft_eV": 1.3, "difference_as_percent": -7.8}, "search_by_charge": {"+4": "It found no state more than 0.05 eV lower.", "+3": "It found no state more than 0.05 eV lower.", "+2": "It found no state more than 0.05 eV lower.", "+1": "It found no state more than 0.05 eV lower.", "−1": "It found no state more than 0.05 eV lower."}}, "g0w0": {"method": "Our DFT code ran G₀W₀ from r²SCAN, without spin–orbit coupling, on the host's own cell, with a k-mesh of 5×3×3, and on the defect's closed shells, with the supercell's 72 sites and one k-point. A closed shell's quasiparticle gives the level with the atoms held, and our own code corrects that for the cell's size, taking its charge as a point. VASP's energy of the relaxation that follows is added where an electron leaves, and subtracted where one arrives. A level that takes several electrons at once is the mean of its steps. These levels weren't converged in the cell's size or checked against measurements, and a d or f level can depend strongly on the functional from which G₀W₀ starts.", "host's_gap_eV": 5.73, "levels": {"(+4/+3)": {"r²SCAN's_level_as_percent_of_HSE06's_gap": 11, "G₀W₀'s_level_above_its_valence_band_eV": 0.44, "as_percent_of_its_gap": 8, "steps": [{"from_charge": 3, "to_charge": 4, "G₀W₀'s_level_with_the_atoms_held_eV": -0.14, "r²SCAN's_relaxation_energy_eV": 0.55, "change_in_a_larger_supercell_eV": 0.03}]}}}}, "HSE06": {"method": {"name": "HSE06 supercell at one k-point, with the atoms relaxed from where r²SCAN left them after a search in PBEsol, and also from where the other hybrid did, and corrected for its size, with r²SCAN's changes of energy in a larger supercell of 144 atoms", "program": "Our DFT code, after the semilocal runs in VASP 6.6.1, with our own scripts for the search, the relaxations and the size correction", "known_error": "As it's run here, against 9 measured levels of interstitials (all in Si or Ge), this method was 0.13 eV off on average, or 12% of the gap (28% at worst), where guessing mid-gap is 26% off. Any that it didn't find in the gap (2) count as at its edge. That missed our pass mark, since it lacked over a fifth of the levels. It gave no value for 1 more. The tests of the method as it's run here weren't blind: the calculation, and our rules for which values count, were refined after results on those cases had been seen, though nothing was fitted to them."}, "values": {"host_band_gap_eV": 5.36, "stable_charges": [4, 3, 2, 1, -1], "further_charges_may_be_stable": true, "transition_levels": [{"charges": "+4/+3", "above_valence_band_eV": 0.29, "below_conduction_band_eV": 5.07}, {"charges": "+3/+2", "above_valence_band_eV": 1.48, "below_conduction_band_eV": 3.88}, {"charges": "+2/+1", "above_valence_band_eV": 3.23, "below_conduction_band_eV": 2.13}, {"charges": "+1/-1", "above_valence_band_eV": 4.99, "below_conduction_band_eV": 0.37}], "capture_of_a_carrier": {"charge_before": 1, "captures": "hole", "zero_phonon_line_eV": 3.23, "relaxation_energy_eV": 1.08, "mean_phonon_energy_meV": 61, "huang_rhys_factor": 17.6, "classical_barrier_to_nonradiative_capture_eV": 1.06, "emission_peak_if_radiative_eV": 2.14, "emission_width_at_300_K_eV": 0.67}}}, "DD-RSH-CAM": {"method": {"name": "DD-RSH-CAM supercell at one k-point, with the atoms relaxed from where r²SCAN left them after a search in PBEsol, and also from where the other hybrid did, and corrected for its size, with r²SCAN's changes of energy in a larger supercell of 144 atoms", "program": "Our DFT code, after the semilocal runs in VASP 6.6.1, with our own scripts for the search, the relaxations and the size correction", "known_error": "As it's run here, against 9 measured levels of interstitials (all in Si or Ge), this method was 0.23 eV off on average, or 20% of the gap (54% at worst), and mostly too high, where guessing mid-gap is 26% off. Any that it didn't find in the gap (2) count as at its edge. That missed our pass mark, since it lacked over a fifth of the levels. It gave no value for 1 more. The tests of the method as it's run here weren't blind: the calculation, and our rules for which values count, were refined after results on those cases had been seen, though nothing was fitted to them."}, "values": {"host_band_gap_eV": 6.52, "stable_charges": [3, 2, 1, -1], "transition_levels": [{"charges": "+3/+2", "above_valence_band_eV": 2.02, "below_conduction_band_eV": 4.5}, {"charges": "+2/+1", "above_valence_band_eV": 5.03, "below_conduction_band_eV": 1.49}, {"charges": "+1/-1", "above_valence_band_eV": 6.09, "below_conduction_band_eV": 0.43}], "capture_of_a_carrier": {"charge_before": 3, "captures": "electron", "zero_phonon_line_eV": 4.5, "relaxation_energy_eV": 1.25, "mean_phonon_energy_meV": 75, "huang_rhys_factor": 16.7, "classical_barrier_to_nonradiative_capture_eV": 2.1, "emission_peak_if_radiative_eV": 3.24, "emission_width_at_300_K_eV": 0.76}}}}, "agreement": "The functionals r²SCAN, HSE06 and DD-RSH-CAM agree that this defect can turn positive (a donor level) or negative (an acceptor level), but not on its charges: in r²SCAN and HSE06 it is stable at a charge of +4, +3, +2, +1 and −1; in DD-RSH-CAM at +3, +2, +1 and −1. A level counts here however deep it is, and needn't dope the crystal. Further charges may be stable in r²SCAN and HSE06. Of the levels that can be compared, (+2/+1) differs most: r²SCAN, HSE06 and DD-RSH-CAM put it 54%, 60% and 77% of the way up their gaps, and differ by 23% of the gap. These results aren't independent: the hybrids start from r²SCAN's structures and spins, or from each other's, and try no other charge, and r²SCAN takes HSE06's band edges. At a charge of +4 their spins differ, with a net moment of 1 μB in r²SCAN, 1 μB in HSE06 and 3 μB in DD-RSH-CAM. At a charge of +3 their spins differ, with a net moment of 0 μB in r²SCAN, 0 μB in HSE06 and 4 μB in DD-RSH-CAM. At a charge of −1 their spins differ, with a net moment of 0 μB in r²SCAN, 0 μB in HSE06 and 2 μB in DD-RSH-CAM.", "formation_energy_from_the_elements_in_mid_gap": {"about": "The guest comes from its element at 0 K, and any atom that it replaces returns to its own, so no compound limits their chemical potentials. The Fermi level is in the middle of HSE06's gap, and each method has its own lowest charge there. The elements have r²SCAN's structures and magnetic orders in each method, but for weak moments and moves worth under 0.05 eV, and any change that r²SCAN found in a larger supercell is added in each. Unless it's noted otherwise, the r²SCAN and rev-vdW-DF2 values are VASP's, shifted by our DFT code's difference from it on single points in r²SCAN. The HSE06 value comes from the same code and supercells as its levels, with no dispersion forces. The rev-vdW-DF2 value comes from single points in VASP on r²SCAN's structures and spins, at each charge within 0.5 eV of the lowest in r²SCAN. HSE06's and rev-vdW-DF2's formation energies haven't been checked against measurements. The charge in mid-gap is +2 in r²SCAN, +2 in HSE06, +1 in rev-vdW-DF2. HSE06's value rests on elemental Co, and a hybrid is poorly suited to a magnetic metal.", "r²SCAN": {"program": "VASP, shifted towards our DFT code", "charge": 2, "energy_eV": 1.3}, "HSE06": {"program": "our DFT code", "charge": 2, "energy_eV": 0.36, "by_charge_with_fermi_level_at_valence_band_top_eV": {"+4": -6.76, "+3": -6.48, "+2": -5.0, "+1": -1.77, "−1": 8.21}}, "rev-vdW-DF2": {"program": "VASP, shifted towards our DFT code", "charge": 1, "energy_eV": 2.01}, "agreement": {"on_the_sign": "they agree", "spread_eV": 1.65, "spread_as_percent_of_the_mean_size": 135}}, "explaining_quantities": {"about": "These are for the first supercell, and the charges that came out stable, except those whose energy is only an estimate. Each functional relaxes from the last one's structure, and stops once it's predicted to gain under 8 meV more (16 in r²SCAN, after its first step), so distances may be a few hundredths of an Å off its own minimum, or still the last one's. One k-point can split bonds that should be equal, by as much as 6% for a soft centre in a narrow gap, and so a splitting of that size doesn't show a real distortion. A guest's move off its site may be false too. Orbitals are Kohn–Sham ones at the supercell's one k-point, which misses the band edges, and count from that functional's own valence-band top with no correction for the cell's charge, so they aren't transition levels. The nearest atoms needn't all be bonded.", "host_band_edges_on_r²SCAN's_structure_with_the_mean_potentials_aligned": {"r²SCAN": {"valence_band_top_eV": 0.0, "conduction_band_bottom_eV": 4.17}, "HSE06": {"valence_band_top_eV": -0.7, "conduction_band_bottom_eV": 4.59}}, "host_static_permittivity_in_r²SCAN_principal_values": [27.3, 30.3, 32.2], "r²SCAN": {"moments_and_shares": "within VASP's atomic spheres", "by_charge": {"+4": {"nearest_atoms_Å": {"O": [1.86, 1.86, 1.93, 1.93, 1.93, 1.93]}, "largest_move_of_a_host_atom_Å": 0.47, "the_cell's_moment_μB": 1, "moment_on_the_guest_μB": 0.88, "highest_filled_orbital": {"eV": -0.24, "percent_on_the_guest": 13}, "lowest_empty_orbital": {"eV": 0.47, "percent_on_the_guest": 76}}, "+3": {"nearest_atoms_Å": {"O": [1.88, 1.88, 1.99, 1.99, 1.99, 1.99]}, "largest_move_of_a_host_atom_Å": 0.4, "the_cell's_moment_μB": 0, "highest_filled_orbital": {"eV": 0.13, "percent_on_the_guest": 74}, "lowest_empty_orbital": {"eV": 2.32, "percent_on_the_guest": 73}}, "+2": {"is_settled": false, "nearest_atoms_Å": {"O": [1.91, 1.91, 2.18, 2.18, 2.19, 2.19]}, "largest_move_of_a_host_atom_Å": 0.3, "the_cell's_moment_μB": 3, "moment_on_the_guest_μB": 2.58, "highest_filled_orbital": {"eV": 1.09, "percent_on_the_guest": 85}, "lowest_empty_orbital": {"eV": 2.53, "percent_on_the_guest": 88}}, "+1": {"no_atom_moved_in_this_functional": true, "nearest_atoms_Å": {"O": [1.98, 1.99, 2.21, 2.23, 2.24, 2.25]}, "largest_move_of_a_host_atom_Å": 0.25, "the_cell's_moment_μB": 2, "moment_on_the_guest_μB": 1.9, "highest_filled_orbital": {"eV": 2.22, "percent_on_the_guest": 87}, "lowest_empty_orbital": {"eV": 4.35, "percent_on_the_guest": 1}}, "-1": {"nearest_atoms_Å": {"O": [1.9, 1.98, 2.16, 2.16]}, "largest_move_of_a_host_atom_Å": 0.35, "the_cell's_moment_μB": 0, "highest_filled_orbital": {"eV": 2.6, "percent_on_the_guest": 69}, "lowest_empty_orbital": {"eV": 4.38, "percent_on_the_guest": 3}}}}, "HSE06": {"moments_and_shares": "Hirshfeld's and Voronoi's, in our DFT code", "by_charge": {"+4": {"nearest_atoms_Å": {"O": [1.8, 1.8, 1.93, 1.93, 1.94, 1.94]}, "largest_move_of_a_host_atom_Å": 0.46, "the_cell's_moment_μB": 1, "moment_on_the_guest_μB": 1.05, "highest_filled_orbital": {"eV": -0.27, "percent_on_the_guest": 1}, "lowest_empty_orbital": {"eV": 2.34, "percent_on_the_guest": 77}}, "+3": {"nearest_atoms_Å": {"O": [1.86, 1.86, 1.98, 1.98, 1.98, 1.98]}, "largest_move_of_a_host_atom_Å": 0.41, "the_cell's_moment_μB": 0, "highest_filled_orbital": {"eV": -0.23, "percent_on_the_guest": 2}, "lowest_empty_orbital": {"eV": 3.98, "percent_on_the_guest": 65}}, "+2": {"nearest_atoms_Å": {"O": [1.92, 1.92, 2.19, 2.19, 2.19, 2.19]}, "largest_move_of_a_host_atom_Å": 0.29, "the_cell's_moment_μB": 3, "moment_on_the_guest_μB": 2.6, "highest_filled_orbital": {"eV": 0.52, "percent_on_the_guest": 32}, "lowest_empty_orbital": {"eV": 4.66, "percent_on_the_guest": 72}}, "+1": {"nearest_atoms_Å": {"O": [2.0, 2.0, 2.23, 2.25, 2.25, 2.27]}, "largest_move_of_a_host_atom_Å": 0.25, "the_cell's_moment_μB": 2, "moment_on_the_guest_μB": 1.89, "highest_filled_orbital": {"eV": 2.03, "percent_on_the_guest": 81}, "lowest_empty_orbital": {"eV": 5.53, "percent_on_the_guest": 0}}, "-1": {"nearest_atoms_Å": {"O": [1.9, 1.98, 2.14, 2.18]}, "largest_move_of_a_host_atom_Å": 0.37, "the_cell's_moment_μB": 0, "moment_on_the_guest_μB": 0.94, "highest_filled_orbital": {"eV": 3.47, "percent_on_the_guest": 48}, "lowest_empty_orbital": {"eV": 5.52, "percent_on_the_guest": 1}}}}, "DD-RSH-CAM": {"moments_and_shares": "Hirshfeld's and Voronoi's, in our DFT code", "by_charge": {"+3": {"nearest_atoms_Å": {"O": [1.83, 1.83, 2.1, 2.1, 2.1, 2.1]}, "largest_move_of_a_host_atom_Å": 0.36, "the_cell's_moment_μB": 4, "moment_on_the_guest_μB": 3.32, "highest_filled_orbital": {"eV": -0.24, "percent_on_the_guest": 1}, "lowest_empty_orbital": {"eV": 5.15, "percent_on_the_guest": 68}}, "+2": {"nearest_atoms_Å": {"O": [1.92, 1.92, 2.19, 2.19, 2.19, 2.19]}, "largest_move_of_a_host_atom_Å": 0.3, "the_cell's_moment_μB": 3, "moment_on_the_guest_μB": 2.72, "highest_filled_orbital": {"eV": 0.12, "percent_on_the_guest": 17}, "lowest_empty_orbital": {"eV": 6.67, "percent_on_the_guest": 1}}, "+1": {"nearest_atoms_Å": {"O": [2.0, 2.0, 2.24, 2.25, 2.26, 2.26]}, "largest_move_of_a_host_atom_Å": 0.25, "the_cell's_moment_μB": 2, "moment_on_the_guest_μB": 2.03, "highest_filled_orbital": {"eV": 2.56, "percent_on_the_guest": 69}, "lowest_empty_orbital": {"eV": 6.68, "percent_on_the_guest": 1}}, "-1": {"nearest_atoms_Å": {"O": [2.03, 2.05, 2.12, 2.37, 2.46]}, "largest_move_of_a_host_atom_Å": 0.52, "the_cell's_moment_μB": 2, "moment_on_the_guest_μB": 1.93, "highest_filled_orbital": {"eV": 4.57, "percent_on_the_guest": 16}, "lowest_empty_orbital": {"eV": 6.66, "percent_on_the_guest": 1}}}}}, "structure": {"host": {"relaxed_in": "r²SCAN", "relaxed_by": "our DFT code", "cell": {"a": 6.855, "b": 6.871, "c": 3.238}, "sites": [["Hf", "2a", 0, 0, 0], ["Zr", "2c", 0.5, 0, 0.5], ["O", "4g", 0.3043, 0, 0], ["O", "4j", 0, 0.1935, 0.5]], "starting_structure": "a calculated one from the Materials Project"}, "defect_in_r²SCAN": {"supercell_vectors_Å": [[6.855, -6.871, 0.0], [-6.855, -6.871, 0.0], [0.0, 0.0, -9.715]], "the_16_nearest_atoms_from_the_guest_by_charge_Å": {"+4": [["O", 1.82, -0.38, 0.0], ["O", -1.82, 0.38, 0.0], ["O", 0.33, 1.36, 1.33], ["O", -0.33, -1.36, -1.33], ["O", 0.34, 1.36, -1.33], ["O", -0.34, -1.36, 1.33], ["Zr", 2.06, 1.87, -0.01], ["Zr", -2.06, -1.87, 0.0], ["Hf", 1.79, -1.83, 1.65], ["Hf", -1.8, 1.83, -1.66], ["Hf", -1.8, 1.82, 1.66], ["Hf", 1.8, -1.82, -1.66], ["O", -1.69, 3.06, 0.01], ["O", 1.69, -3.06, -0.01], ["O", 1.71, -0.44, 3.22], ["O", -1.71, 0.44, -3.22]], "+3": [["O", 1.84, -0.38, 0.0], ["O", -1.84, 0.39, 0.0], ["O", 0.35, 1.41, -1.36], ["O", 0.35, 1.41, 1.36], ["O", -0.35, -1.41, 1.37], ["O", -0.35, -1.41, -1.37], ["Zr", -2.03, -1.85, 0.0], ["Zr", 2.03, 1.85, 0.0], ["Hf", 1.77, -1.79, -1.65], ["Hf", 1.77, -1.8, 1.65], ["Hf", -1.77, 1.8, 1.65], ["Hf", -1.78, 1.8, -1.65], ["O", 1.71, -3.05, 0.0], ["O", -1.71, 3.06, 0.0], ["O", 1.72, -0.43, -3.24], ["O", -1.72, 0.44, -3.24]], "+2, not settled": [["O", 1.87, -0.39, 0.0], ["O", -1.87, 0.39, 0.0], ["O", 0.37, 1.57, 1.47], ["O", -0.37, -1.57, -1.47], ["O", 0.37, 1.58, -1.47], ["O", -0.37, -1.58, 1.47], ["Zr", -1.98, -1.86, 0.0], ["Zr", 1.98, 1.86, 0.0], ["Hf", 1.76, -1.81, 1.65], ["Hf", -1.76, 1.81, -1.65], ["Hf", 1.76, -1.81, -1.65], ["Hf", -1.76, 1.81, 1.65], ["O", 1.71, -3.06, 0.0], ["O", -1.71, 3.06, 0.0], ["O", 1.71, -0.42, 3.22], ["O", 1.72, -0.42, -3.22]], "+1": [["O", -1.95, 0.37, -0.02], ["O", 1.95, -0.4, -0.02], ["O", 0.39, 1.58, 1.5], ["O", -0.38, -1.6, 1.51], ["O", 0.39, 1.58, -1.54], ["O", -0.38, -1.6, -1.54], ["Zr", 1.95, 1.8, -0.02], ["Zr", -1.93, -1.83, -0.02], ["Hf", -1.72, 1.72, 1.61], ["Hf", 1.73, -1.75, 1.61], ["Hf", -1.72, 1.73, -1.65], ["Hf", 1.73, -1.75, -1.65], ["O", -1.69, 3.02, -0.02], ["O", 1.7, -3.05, -0.02], ["O", -1.71, 0.39, 3.22], ["O", 1.72, -0.41, 3.22]], "-1": [["O", -0.23, -1.84, -0.39], ["O", 0.4, 1.89, -0.42], ["O", 1.78, -0.23, 1.19], ["O", -1.67, 0.57, 1.24], ["Hf", 1.87, -1.56, -0.54], ["Hf", -1.72, 1.8, -0.54], ["Zr", -1.65, -1.56, 1.19], ["Zr", 1.81, 1.89, 1.19], ["Zr", -1.53, -1.4, -2.0], ["O", 2.04, -0.28, -2.23], ["O", -1.93, 0.63, -2.27], ["O", -0.28, -1.6, 2.82], ["Zr", 1.76, 1.79, -2.07], ["O", -2.97, -1.53, -0.46], ["O", 0.43, 1.91, 2.78], ["O", 1.87, -2.89, 1.14]]}}}, "notes": {"on all the methods": ["Charges from +5 to −1 were calculated, in a supercell of 72 atoms whose images lie 9.7 Å apart. There, at one mean-value k-point, away from Γ, VASP relaxed 114 defect structures with PBEsol, and then, with r²SCAN, the best at each charge that the defect held. A relaxation stops, often at its first step in the second functional, once it is predicted to gain under 4 meV more in the first or 8 meV in the second (16 after its first step), and that gain is counted. One that runs out of steps may have up to 50 meV left. The size correction (after Kumagai and Oba) uses a static permittivity of 27 to 32 by axis. Of the structures in PBEsol, 48 began from random places, at charges of +4, +3, +2, +1, 0 and −1. Where PBEsol left other forms near the best there, the lowest few were relaxed in r²SCAN too. Last, eight in PBEsol began from the best structure of a nearby charge. That stage found no clearly lower state that is counted. Since the first supercell's size can decide between close structures, one more of them, at a charge of −1, was relaxed in r²SCAN in a larger one too. No clearly lower state came of that.", "Only its likeliest places and some random ones were calculated, so a lower one may have been missed.", "A guest that takes a host atom's site, and leaves that atom between the others, can count as this defect too, but the search often misses such forms. The values aren't compared with those of the two as separate defects, which may cost less.", "Only the nearest neighbours are listed, so longer bonds may be left out.", "Every value leaves out spin–orbit coupling, which in r²SCAN hardly changes the host's gap.", "The host was relaxed with its symmetry kept. On a coarser k-mesh that both codes took, VASP's gap with the supercell's PAW files differs from our DFT code's in HSE06 by −0.014 eV (−0.3%), and in DD-RSH-CAM by −0.007 eV (−0.1%).", "DD-RSH-CAM's share of exact exchange comes from the electronic permittivity in r²SCAN, and wasn't made self-consistent. Fitted to the screening in the random-phase approximation on r²SCAN's bands, its inverse range is 1.44 Å⁻¹.", "The search can still miss a lower structure. In 91 settled defects of a random sample, twelve further random starting structures at each charge that they held lowered the least energy at some Fermi level by over 0.1 eV in 11, in r²SCAN's first supercell. The median of those falls was 0.4 eV (17% of the gap), and the largest 1.9 eV. Counting unstable charges too, 27 of 424 states fell by over 0.1 eV. This record's values include no such further random structures.", "To scale any error here, 0.1 eV is 1.9% of this crystal's gap in HSE06. The tests and other runs of ours that the methods' notes cite mostly used earlier builds of the programs."], "on r²SCAN": ["Aligned by the mean electrostatic potential, HSE06's valence-band top lies 0.70 eV below r²SCAN's, and its conduction-band bottom 0.42 eV above r²SCAN's, whose gap is 4.17 eV with the supercell's settings. Unless it is said below, a deep level stays put while those edges move, so its depth changes by that edge's shift.", "With r²SCAN, VASP also relaxed the states that are stable or nearly so in a larger supercell, of 144 atoms whose images lie 13.7 Å apart, and corrected them likewise. That changed their energies by +0.01 eV at +4, +0.04 eV at +3, +0.04 eV at +2, +0.01 eV at +1, −0.01 eV at 0 and +0.02 eV at −1. The results include those changes, while the structures and the relaxation that follows a capture are the first cell's. Any other charge takes the change of the nearest one that was repeated. Counting from the valence-band top, the first cell alone gave (+4/+3) at 0.53 eV; (+3/+2) at 1.98 eV; (+2/+1) at 2.89 eV; (+1/−1) at 4.44 eV.", "The level (+1/−1) takes more than one electron at once, but there the charge 0 lies 0.10 eV higher, so near that a negative U isn't shown.", "At a charge of +3, it has 6 O at 1.88 to 1.99 Å. At a charge of +2, with three unpaired electrons and 86% of the atoms' spin on one Co, it has 6 O at 1.91 to 2.19 Å. At a charge of +4, with one unpaired electron and 89% of the atoms' spin on one Co, it has 6 O at 1.86 to 1.93 Å. At a charge of +1, with two unpaired electrons and 87% of the atoms' spin on one Co, it has 6 O at 1.98 to 2.25 Å. At a charge of −1, it has 4 O at 1.90 to 2.16 Å.", "At a charge of +1 the defect can capture a hole from the valence-band top, which frees 2.86 eV. The atoms then move, by 2.7 amu^½ Å in mass-weighted distance, and give 1.01 eV to phonons, so the emission peaks at 1.85 eV. Of that relaxation, 0.39 eV is the correction for the cell's size, mostly for the ions' polarisation beyond it. The motion and its forces are only those within the cell. By the forces that set off that motion, the phonons' mean energy is 60 meV, and so the Huang–Rhys factor is 17. That makes the band 0.58 eV wide at half its height in the cold, and 0.64 eV at 300 K. The two states' parabolas cross 0.85 eV up, which is the classical barrier to capture without light. Any error in HSE06's gap passes into these energies. Stiff modes rule the phonons' mean energy, so the Huang–Rhys factor is a lower bound. This isn't the light of a transition within Co's own d or f shells, which wasn't calculated. The hole is taken from its band's edge, though by this method it first traps itself in this crystal, by 0.34 eV, which would lower the zero-phonon line by as much. In our tests of an earlier version of this method in GaN, emission peaks were 0.15 to 0.9 eV too low, or 4 to 26% of its gap.", "Where Co has a partly filled d or f shell, its levels are less sure, since r²SCAN misplaces such a shell. The spin isn't settled, since in the first supercell, with one unpaired electron the charge of +2 lies only about 0.11 eV higher than with three.", "With the Fermi level less than 2.00 eV above the valence-band top its energy is below zero, so it would form until it had pushed the Fermi level back.", "The size correction reaches 1.6 eV in the first supercell, so the energy at a charge of +4 is less sure. The level (+4/+3) lies inside r²SCAN's own valence band, and would leave the gap if it moved with that edge to HSE06's. HSE06 often makes so wide a gap too narrow, by a few tenths of an eV or, in the widest, by over 2 eV, so levels may lie further from one edge or both than is given, and one just inside the true gap may be missed. The edges' error also passes into the formation energies of charged states, and of those with a shallow or localised carrier.", "The chemical potentials rest on energies at 0 K in r²SCAN, by our DFT code, of the elements, the host and any competing phases, each relaxed within its symmetry and searched for lower magnetic states in small cells. Those phases were picked from lists of known and predicted crystals by earlier calculations and learned potentials' estimates, so one may have been missed. Unmeasured cells that seem to be only the host with a little of the guest weren't counted."], "on HSE06": ["Our DFT code then relaxed the perfect cell and twelve of the defect's structures in HSE06, on the same lattice. The perfect cell's atoms moved by up to 0.01 Å, which gained 0.09 eV, and the defect's structures were given the same moves beforehand. The valence-band top and the gap of 5.36 eV are HSE06's by our DFT code for the crystal's own cell, whose atoms were relaxed likewise, but on a k-mesh and with its symmetry kept. That widened the gap by 0.06 eV.", "At each structure's end our DFT code searched for a lower electronic state, with the net spin free. The atoms were held in that search, so it can miss a state that is lower only once they have moved. At a charge of −1 the state that counts is that search's, with opposed moments and no net spin, and lies 0.08 eV below the state with no net spin from which the search began, which is part of its gain on relaxing.", "At a charge of +4 the defect was also relaxed from the structure and spin that it has in DD-RSH-CAM, which gave no clearly lower state that it holds tightly. At a charge of +3 the defect was also relaxed from the structure and spin that it has in DD-RSH-CAM, which gave no clearly lower state that it holds tightly. At a charge of −1 the defect was also relaxed from the structure and spin that it has in DD-RSH-CAM, which gave no clearly lower state that it holds tightly.", "With r²SCAN, VASP also relaxed the states that are stable or nearly so in a larger supercell, of 144 atoms whose images lie 13.7 Å apart, and corrected them likewise. That changed their energies by +0.01 eV at +4, +0.04 eV at +3, +0.04 eV at +2, +0.01 eV at +1, −0.01 eV at 0 and +0.02 eV at −1. HSE06 wasn't run in that cell, and its energies at those charges are given the same changes. Any other charge takes the change of the nearest one that was repeated.", "As the Fermi level rises through the gap, the defect's charge goes from +4 to +3, then +2, then +1, then −1. (+4/+3) lies 0.29 eV above the valence-band top and 5.07 eV below the conduction-band bottom. (+3/+2) lies 1.48 eV above the valence-band top and 3.88 eV below the conduction-band bottom. (+2/+1) lies 3.23 eV above the valence-band top and 2.13 eV below the conduction-band bottom. (+1/−1) lies 4.99 eV above the valence-band top and 0.37 eV below the conduction-band bottom. It takes more than one electron at once, but there the charge 0 lies 0.05 eV higher, so near that a negative U isn't shown.", "Counting from the valence-band top, the study from r²SCAN's energies, in HSE06's gap of 5.30 eV on r²SCAN's structure, has (+4/+3) at 0.56 eV; (+3/+2) at 1.99 eV; (+2/+1) at 2.86 eV; (+1/−1) at 4.45 eV.", "At a charge of +3, it has 6 O at 1.86 to 1.98 Å. At a charge of +4, with one unpaired electron and 83% of the atoms' spin on one Co, it has 6 O at 1.80 to 1.94 Å. At a charge of +2, with three unpaired electrons and 87% of the atoms' spin on one Co, it has 6 O at 1.92 to 2.19 Å. At a charge of +1, with two unpaired electrons and 88% of the atoms' spin on one Co, it has 6 O at 2.00 to 2.27 Å. At a charge of −1, it has 4 O at 1.90 to 2.18 Å.", "The defect's own relaxation in HSE06 gained 0.07 eV at +4, 0.02 eV at +3, 0.01 eV at +2, 0.02 eV at +1, 0.03 eV at 0 and 0.11 eV at −1.", "At a charge of +1 the defect can capture a hole from the valence-band top, which frees 3.23 eV. The atoms then move, by 2.5 amu^½ Å in mass-weighted distance, and give 1.08 eV to phonons, so the emission peaks at 2.14 eV. Of that relaxation, 0.36 eV is the correction for the cell's size, mostly for the ions' polarisation beyond it. The motion and its forces are only those within the cell. By the forces that set off that motion, the phonons' mean energy is 61 meV, and so the Huang–Rhys factor is 18. That makes the band 0.61 eV wide at half its height in the cold, and 0.67 eV at 300 K. The two states' parabolas cross 1.1 eV up, which is the classical barrier to capture without light. Any error in HSE06's gap passes into these energies. Stiff modes rule the phonons' mean energy, so the Huang–Rhys factor is a lower bound. This isn't the light of a transition within Co's own d or f shells, which wasn't calculated. This hybrid's light, as it's calculated here, wasn't checked against measurement.", "Where Co has a partly filled d or f shell, its levels are less sure, since its starting structures and spins come from semilocal functionals, and a hybrid too can misplace such a shell. That near the valence-band top, and at so high a charge, (+4/+3) may not lie in the gap at all, given the error of the correction for the cell's size.", "HSE06 often makes so wide a gap too narrow, by a few tenths of an eV or, in the widest, by over 2 eV, so levels may lie further from one edge or both than is given, and one just inside the true gap may be missed."], "on DD-RSH-CAM": ["Our DFT code then relaxed the perfect cell and eleven of the defect's structures in DD-RSH-CAM, on the same lattice. The perfect cell's atoms moved by up to 0.02 Å, which gained 0.13 eV, and the defect's structures were given the same moves beforehand. The valence-band top and the gap of 6.52 eV are DD-RSH-CAM's by our DFT code for the crystal's own cell, whose atoms were relaxed likewise, but on a k-mesh and with its symmetry kept. That widened the gap by 0.09 eV. DD-RSH-CAM's share of exact exchange falls from 100% at short range to 22% at long range, which is the inverse of the crystal's electronic permittivity, and is half way between at 0.3 Å. Where a band edge is made of d levels whose shell isn't full, DD-RSH-CAM's gap can be far too wide: by 1 to 3 eV in the monoxides from MnO to NiO (Liu et al., 2020, J. Phys.: Condens. Matter 32, 015502). In our tests it is 0.7 eV too wide in TiO₂, whose shell is empty, and in LiCoO₂, whose cobalt has no moment, it is 6.5 eV where HSE06 gives 4.2.", "At each structure's end our DFT code searched for a lower electronic state, with the net spin free. The atoms were held in that search, so it can miss a state that is lower only once they have moved. At a charge of +3 the state that counts is that search's, with four unpaired electrons, and lies 1.10 eV below the state with no net spin from which the search began, which is part of its gain on relaxing. At a charge of −1 the state that counts is that search's, with two unpaired electrons, and lies 1.23 eV below the state with no net spin from which the search began, which is part of its gain on relaxing.", "At a charge of +3 the defect was also relaxed from the structure and spin that it has in HSE06, which gave no clearly lower state that it holds tightly. At a charge of −1 the defect was also relaxed from the structure and spin that it has in HSE06, which gave no clearly lower state that it holds tightly.", "With r²SCAN, VASP also relaxed the states that are stable or nearly so in a larger supercell, of 144 atoms whose images lie 13.7 Å apart, and corrected them likewise. That changed their energies by +0.01 eV at +4, +0.04 eV at +3, +0.04 eV at +2, +0.01 eV at +1, −0.01 eV at 0 and +0.02 eV at −1. DD-RSH-CAM wasn't run in that cell, and its energies at those charges are given the same changes. Any other charge takes the change of the nearest one that was repeated.", "As the Fermi level rises through the gap, the defect's charge goes from +3 to +2, then +1, then −1. (+3/+2) lies 2.02 eV above the valence-band top and 4.50 eV below the conduction-band bottom. (+2/+1) lies 5.03 eV above the valence-band top and 1.49 eV below the conduction-band bottom. (+1/−1) lies 6.09 eV above the valence-band top and 0.43 eV below the conduction-band bottom. It takes more than one electron at once (negative U), and there the charge 0 lies 0.17 eV higher.", "Counting from the valence-band top, the study from r²SCAN's energies, in HSE06's gap of 5.3 eV, has (+4/+3) at 0.56 eV; (+3/+2) at 1.99 eV; (+2/+1) at 2.86 eV; (+1/−1) at 4.45 eV. That puts (+4/+3) 4.73 eV, (+3/+2) 3.31 eV, (+2/+1) 2.44 eV and (+1/−1) 0.84 eV below HSE06's conduction-band bottom.", "At a charge of +3, with four unpaired electrons and 83% of the atoms' spin on one Co, it has 6 O at 1.83 to 2.10 Å. At a charge of +2, with three unpaired electrons and 90% of the atoms' spin on one Co, it has 6 O at 1.92 to 2.19 Å. At a charge of +1, with two unpaired electrons and 88% of the atoms' spin on one Co, it has 6 O at 2.00 to 2.26 Å. At a charge of −1, with two unpaired electrons and 85% of the atoms' spin on one Co, it has 5 O at 2.03 to 2.46 Å.", "The defect's own relaxation in DD-RSH-CAM gained 0.07 eV at +4, 1.17 eV at +3, 0.02 eV at +2, 0.04 eV at +1, 0.17 eV at 0 and 1.77 eV at −1.", "At a charge of +3 the defect can capture an electron from the conduction-band bottom, which frees 4.50 eV. The atoms then move, by 2.0 amu^½ Å in mass-weighted distance, and give 1.25 eV to phonons, so the emission peaks at 3.24 eV. Of that relaxation, 0.44 eV is the correction for the cell's size, mostly for the ions' polarisation beyond it. The motion and its forces are only those within the cell. By the forces that set off that motion, the phonons' mean energy is 75 meV, and so the Huang–Rhys factor is 17. That makes the band 0.72 eV wide at half its height in the cold, and 0.76 eV at 300 K. The two states' parabolas cross 2.1 eV up, which is the classical barrier to capture without light. Any error in DD-RSH-CAM's gap passes into these energies. Stiff modes rule the phonons' mean energy, so the Huang–Rhys factor is a lower bound. This isn't the light of a transition within Co's own d or f shells, which wasn't calculated. This hybrid's light, as it's calculated here, wasn't checked against measurement.", "Where Co has a partly filled d or f shell, its levels are less sure, since its starting structures and spins come from semilocal functionals, and a hybrid too can misplace such a shell."]}, "run_times": ["HSE06 single point, with a search for lower states, in our DFT code (72 atoms): 20 s on one H200.", "HSE06 relaxation, with a search for lower states, in our DFT code (72 atoms): 18 s on one H200.", "HSE06 band edges of the host in our DFT code (6 atoms): 9 s on 16 vCPUs (AMD EPYC).", "HSE06 relaxation of the host's own cell in our DFT code (6 atoms): 38 s on 8 vCPUs (Intel Xeon).", "HSE06 band edges of the host in our DFT code (6 atoms): 15 s on 8 vCPUs (AMD EPYC).", "HSE06 relaxation, with a search for lower states, in our DFT code, 12 runs (73 atoms): 866 to 6,267 s each on 8 vCPUs (AMD EPYC, Intel Xeon).", "DD-RSH-CAM single point, with a search for lower states, in our DFT code (72 atoms): 28 s on one H200.", "DD-RSH-CAM relaxation, with a search for lower states, in our DFT code (72 atoms): 21 s on one H200.", "DD-RSH-CAM band edges of the host in our DFT code (6 atoms): 15 s on 16 vCPUs (AMD EPYC).", "DD-RSH-CAM relaxation of the host's own cell in our DFT code (6 atoms): 37 s on 8 vCPUs (AMD EPYC).", "DD-RSH-CAM band edges of the host in our DFT code (6 atoms): 45 s on 8 vCPUs (Intel Xeon).", "DD-RSH-CAM relaxation, with a search for lower states, in our DFT code, 11 runs (73 atoms): 3,308 to 21,672 s each on 8 vCPUs (AMD EPYC, Intel Xeon).", "HSE06 single point, with a search for lower states, in our DFT code (73 atoms): 1,352 s on 8 vCPUs (AMD EPYC).", "DD-RSH-CAM single point, with a search for lower states, in our DFT code (73 atoms): 2,043 s on 8 vCPUs (AMD EPYC).", "HSE06 single point of a reference in our DFT code (2 atoms): 372 s on 8 vCPUs (AMD EPYC).", "r²SCAN single point, with a search for lower states, in our DFT code, 6 runs (72 to 73 atoms): 73 to 2,079 s each on 8 vCPUs (AMD EPYC, Intel Xeon).", "r²SCAN single point of a reference in our DFT code (2 atoms): 17 s on 8 vCPUs (AMD EPYC).", "G₀W₀ of the host in our DFT code (6 atoms): 7 s on 16 vCPUs (AMD EPYC).", "G₀W₀ of a doped supercell in our DFT code (73 atoms): 203 s on 16 vCPUs (Intel Xeon)."]}